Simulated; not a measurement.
{"formula": "Ti5Ga2P2", "space_group": "Cmce", "property": "Bader charges", "method": {"name": "r²SCAN, with Bader's analysis of the density", "program": "our DFT code", "known_error": "In our tests on over 100 crystals, our DFT code's and VASP's mean charges of an element differed by 0.01 e in the median, and by about 0.3 e at most, in perchlorates, where our DFT code's match a calculation with all the electrons."}, "notes": ["Sites are numbered by element in the order of the structure's list, and are given only where an element's atoms differ by 0.05 e or more.", "A Bader charge is not an oxidation state: in a salt it's usually smaller, and in an alloy it also counts how the atoms share the space.", "Our own script averages the atoms' charges, and gives any maximum of the density on a bond between two like atoms of a non-metal or metalloid to those atoms.", "Electrons between the atoms, as in an electride, count as an atom's unless the density has a maximum there."], "values": {"mean_charges_e": {"Ti": 1.23, "Ga": -1.31, "P": -1.77}, "charges_of_unlike_sites_e": {"Ti1": 1.13, "Ti2": 1.26}, "mean_basin_volumes_Å3": {"Ti": 10.9, "Ga": 23.1, "P": 19.2}}, "structure": {"cell": {"a": 12.77, "b": 6.658, "c": 6.54}, "sites": [["Ti", "4a", 0, 0, 0], ["Ti", "16g", 0.124, 0.1679, 0.3337], ["Ga", "8d", 0.2131, 0, 0], ["P", "8f", 0, 0.1324, 0.6342]], "relaxed_in": "r²SCAN", "starting_structure": "a calculated one from the Alexandria database"}, "ground_state": {"method": "r²SCAN", "program": "our DFT code", "energy_above_hull_meV_per_atom": 88, "magnetic_order": "none"}, "run_times": {"this_property": ["Our DFT code, r²SCAN single point with Bader charges (18 atoms, 320 k-points): 36 s on 16 vCPUs (Intel Xeon)."]}}